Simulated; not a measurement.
{"formula": "Rh2S3", "space_group": "Pbcn", "property": "relaxed structure and ground state", "method": {"name": "PBE0", "program": "dft", "in_general": "The crystal is relaxed with density functional theory in a plane-wave PAW code, using PBE0, a hybrid functional with a quarter of exact exchange, with spin. DFT starts from a learned potential's guess (PET-MAD or PET-OMat) where that lies near the starting structure, and from the starting structure too where the guess goes far. A few collinear magnetic orders are tried wherever a moment survives, and the relaxation keeps the starting symmetry unless such an order lowers it. All this is at 0 K, for perfectly ordered crystals, without zero-point energy, spin–orbit coupling, a Hubbard U or long-range dispersion forces. Here r²SCAN relaxes each crystal first and searches its magnetic orders. PBE0 then relaxes it again on a coarser k-mesh, and its energy is corrected to the usual mesh by the change that r²SCAN shows between the two. In HSE06, where we tested it, that leaves an error of about 2 meV per atom in an insulator, and up to 20 in a metal. Where both functionals give a crystal no moments and a gap of over 0.15 eV, and r²SCAN shows that the coarser mesh displaces its structure, that is corrected in the same way.", "caveats": ["PBE0 is meant for wide gaps. In our tests, those that it put under 5 eV were 0.5 eV too wide on average, though ZnO's and AgCl's were a little too narrow."]}, "values": {"volume_Å3_per_atom": 15.47, "density_g_per_cm3": 6.48, "formation_energy_eV_per_atom": -0.75, "band_gap_eV": 1.84, "least_direct_gap_eV": 1.84, "magnetic_order": "none"}, "structure": {"cell": {"a": 8.45, "b": 5.971, "c": 6.134}, "sites": [["Rh", "8d", 0.1056, 0.2489, 0.0331], ["S", "4c", 0, 0.5471, 0.25], ["S", "8d", 0.1507, 0.1091, 0.3922]], "relaxed_in": "PBE0", "starting_structure": "a measured one from the Crystallography Open Database", "before_relaxation": {"space_group": "Pbcn", "cell": {"a": 8.462, "b": 5.985, "c": 6.138}, "sites": [["Rh", "8d", 0.1065, 0.2483, 0.0338], ["S", "4c", 0, 0.5475, 0.25], ["S", "8d", 0.1518, 0.1094, 0.393]]}}, "measured": ["Measured at an unlisted temperature: a = 8.462 Å, b = 5.985 Å and c = 6.138 Å (Parthé et al., Acta Crystallographica, 1967; COD 9007492). The relaxed volume is 0.4% smaller. In the measured cell, the relaxed fractional coordinates put every atom within 0.02 Å of its measured place."], "notes_on_the_results": {"notes": ["Relaxed Rh₂S₃: space group Pbcn, 20 atoms in the primitive cell, 15.47 Å³ per atom, 6.48 g/cm³", "Neighbours: Rh has 6 S at 2.30 to 2.40 Å [RhS₆ octahedron, angles 79 to 109°]. S1 has 4 Rh (2 at 2.30 and 2 at 2.40 Å). S2 has 4 Rh (1 at 2.34, 1 at 2.37 and 2 at 2.39 Å). The shortest Rh–Rh distance is 3.20 Å.", "Formation energy: −0.750 eV per atom, from fcc Rh (space group Fm-3m) and orthorhombic S₈ (space group Fddd).", "Magnetism: no moments. No lower state with moments came from a search in r²SCAN, or from a start with high spins in PBE0.", "r²SCAN had relaxed the crystal to 15.75 Å³ per atom.", "Band gap (PBE0): 1.84 eV, direct, at Γ. On this structure r²SCAN's gap is 0.56 eV, and direct. PBE0 is meant for wide gaps. In our tests, those that it put under 5 eV were 0.5 eV too wide on average, though ZnO's and AgCl's were a little too narrow."]}, "run_times": {"this_calculation": ["r²SCAN single point, 3 runs (20 atoms): from 6 s (36 k-points) to 43 s (36 k-points, spin-polarised) on 4 vCPUs, summing to 70 s.", "r²SCAN single point, 2 runs (20 atoms, 192 k-points): 9 to 13 s each on 16 vCPUs.", "r²SCAN relaxation (20 atoms, 72 k-points, 7 steps): 38 s on 16 vCPUs (Intel Xeon).", "PBE0 single point, 5 runs (20 atoms): from 74 s to 4.9 min (both of those: 36 k-points) on 16 vCPUs, summing to 17 min.", "PBEsol+U single point (20 atoms, 8 k-points, spin-polarised): 9 s on 4 vCPUs (Intel Xeon).", "PBE0 relaxation (20 atoms, 36 k-points, 5 steps): 6.2 min on 16 vCPUs (Intel Xeon).", "r²SCAN single point with band energies (20 atoms, 72 k-points, bands at 107 k-points): 20 s on 16 vCPUs (Intel Xeon).", "r²SCAN single point with band energies (20 atoms, 72 k-points, bands at 11 k-points): 15 s on 4 vCPUs (AMD EPYC).", "PBE0 single point with band energies (20 atoms, 64 k-points, bands at 1 k-point): 2.3 min on 16 vCPUs (AMD EPYC).", "Together these used 7.2 vCPU-hours."]}}